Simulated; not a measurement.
{"formula": "MnTiVSe2S2", "space_group": "Cm", "property": "refractive index and optical absorption", "method": {"name": "r²SCAN by independent particles, moved to HSE06's gap, without excitons, local fields, phonons or spin–orbit coupling", "program": "dft", "known_error": "We have no test on magnets, and in our tests on 54 other crystals with direct gaps over 1.2 eV, it missed the refractive index measured below the gap by 3% on average."}, "notes": ["In a magnet one shift for all transitions is crude, and those within an ion's own shell, which colour many such crystals, are missing. Its magnetic order, with its orbitals, has less symmetry than the given structure, and so adds to any difference between polarisations. Domains, or warmth, would average that part out.", "HSE06 can open a false gap in a magnetic chalcogenide, pnictide or intermetallic compound of V, Cr, Fe, Co or Ni that is really a metal, or make a real gap far too wide: in one of our tests three times the measured one.", "The onsets share the error of HSE06's gap. In our tests on 44 magnetic insulators of 3d metals, HSE06 missed the measured gap, mostly an edge of absorption, by 0.7 eV on average, and was usually too wide.", "The remaining notes are on the crystal's structure and ground state.", "r²SCAN can choose the wrong magnetic order, or give one to a crystal that really has none."], "caution": "The crystal's structure or ground state is in some doubt; see the notes after the results.", "structure": {"cell": {"a": 13.544, "b": 3.576, "c": 6.207, "beta": 116.62}, "sites": [["Mn", "2a", 0, 0, 0], ["Ti", "2a", 0.2604, 0, 0.2179], ["V", "2a", 0.748, 0, 0.7925], ["Se", "2a", 0.3682, 0, 0.7051], ["Se", "2a", 0.6399, 0, 0.3158], ["S", "2a", 0.1303, 0, 0.8142], ["S", "2a", 0.8782, 0, 0.2145]], "relaxed_in": "r²SCAN", "starting_structure": "a calculated one from the Open Quantum Materials Database"}, "values": {"refractive_index_at_long_wavelengths": 3.71, "electronic_permittivity": 13.8, "refractive_index_at_589_nm": 3.56, "refractive_index_at_589_nm_by_polarisation": {"at 17° from b": 3.38, "at 18° from a": 3.4, "nearly perpendicular to the ab plane": 3.91}, "birefringence_at_long_wavelengths": 0.469, "birefringence_at_589_nm": 0.527, "abbe_number": null, "onset_of_direct_absorption_at_1_per_μm_eV": 1.06, "onset_above_band_gap_eV": 0.1, "onset_of_direct_absorption_at_10_per_μm_eV": 1.13, "direct_absorption_at_589_nm_per_μm": 38, "efficiency_of_an_ideal_solar_cell_0.5_μm_thick_by_direct_absorption_percent": 27.7}, "ground_state": {"method": "r²SCAN", "program": "dft", "energy_above_hull_meV_per_atom": 0, "magnetic_order": "antiferromagnetic"}, "notes_on_the_results": {"notes": ["Every transition is moved up by 0.48 eV, which makes the least direct gap 1.06 eV, as in HSE06. The band gap in HSE06 is 0.96 eV, and without phonons nothing is absorbed between the two.", "The transition across r²SCAN's least direct gap is weak: its Kane energy 2|p|²/m is 0.46 eV, as a mean over polarisations. No transition at that point up to 3.0 eV higher has a mean Kane energy of 1 eV. But absorption is strong just above that gap, so the transition across the least direct gap doesn't describe the edge.", "The polarisations' onsets lie close together: their spread, from where one reaches 1 per μm to where all do, is 0.05 eV.", "Up to 8 eV, the mean ε₂, smoothed, has peaks of 12 at 2.1 eV and 9.1 at 4.7 eV.", "Light of 589 nm lies above the direct gap, so the index there is the real part of a complex one, which we haven't tested and which can change fast with the wavelength. The mean index doesn't rise from 656 nm to 486, where it is 3.64 and 2.78, so it has no Abbe number.", "Sunlight (AM1.5G) offers 50.6 mA/cm² above the band gap of 0.96 eV, of which a film 500 nm thick on a mirror, with no reflection at its front, absorbs 45.2 by direct transitions. With only the radiative loss of a perfect absorber with that gap, a film's efficiency would be 27.7%.", "The remaining notes are on the crystal's structure and ground state.", "In its magnetic order, a distortion shifts atoms by up to 0.01 Å, which is averaged out in the structure that is given.", "Without a U, the gap in r²SCAN of a compound with moments on an open d shell can be several times too narrow."]}, "run_times": {"this_property": ["HSE06 single point with band energies (14 atoms, 36 k-points, bands at 11 k-points, spin-polarised): 1.8 min on 16 vCPUs (AMD EPYC).", "PBEsol+U single point (14 atoms, 8 k-points, spin-polarised): 10 s on 4 vCPUs (AMD EPYC).", "HSE06 single point (14 atoms, 36 k-points, spin-polarised): 5.9 min on 16 vCPUs (AMD EPYC).", "r²SCAN single point with independent-particle optics, 2 runs (14 atoms, 384 k-points, spin-polarised): 3.1 min (1 k-point for the optics, 50 empty bands) and 27 min (83 empty bands) on 16 vCPUs (AMD EPYC).", "Together these used 10 vCPU-hours."]}}